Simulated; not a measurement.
{"pair": "Li–Br", "atomic_numbers": [3, 35], "series": ["Short-range repulsion between Li and another atom", "Short-range repulsion between Br and another atom"], "about": "The energy of two neutral atoms as they're pushed together, over that of the separate atoms in the same method. It sets how an ion scatters and slows in plasma etching, sputtering and implantation. Each value is that of the lowest electronic state found with the nuclei at rest. A real collision can be too fast to stay in that state, and can eject electrons, and in a solid the neighbours change the last few eV.", "method": "All-electron calculations in PySCF, spin-unrestricted, with scalar relativity (spin-free X2C), Gaussian nuclei, density fitting and no spin–orbit coupling. The basis is Dyall's uncontracted all-electron triple-zeta one, to which we added even-tempered diffuse functions, and d and f functions in its gaps. It has no counterpoise correction. Of the functionals, r²SCAN is the main one, and only ωB97M-V has a term for dispersion.", "search": "At each distance r²SCAN searched the spins and the numbers of filled σ, π, δ and φ orbitals, in the like double-zeta basis, with real orbitals and the symmetry C2v. It moved one electron at a time, tried the neighbouring distances' configurations and orbitals, and tried opposite spins on the two atoms. The other methods ranked up to twelve of its configurations within 2 eV of its lowest, in that basis. Its own lowest few and each of theirs were then run in the triple-zeta basis, where each method gives its lowest. They all start from r²SCAN's orbitals, so they can miss a state that it puts higher or lacks, as where Hartree–Fock would part the two spins further, or slide into another of the same symmetry. No solution's stability was tested, so one may be a saddle point, and too high. For each free atom, up to eight within 2 eV were run in every method. A d-block atom was also run from every high-spin filling of its s and d orbitals, and of their hybrids. Under about 100 eV, Hartree–Fock then made a like search of its own for the pair, and gives the lower of its two results. MP2 and CCSD(T) weren't run on that search's states.", "correlated_methods": "CCSD(T) is unrestricted MP2 in the triple-zeta basis, plus the difference between CCSD(T) and MP2 in the double-zeta one, without its highest empty orbitals. For the pair it's the lowest over the configurations that are lowest in r²SCAN, ωB97M-V or MP2. A run with an amplitude over 0.6 has broken down, and isn't counted, for the pair or for an atom. CCSD(T) also needs the same Hartree–Fock determinant in both bases. So under 100 eV it isn't given where a jump in the difference between their MP2 correlation energies suggests otherwise, as at about 0.2% of points. MP2 and CCSD(T) correlate the outer 36 of the 38 electrons, and are given only at distances where a gap still lies between those and the rest. In MP2 tests of four heavy pairs that freeze shallow shells, that raised the repulsion by up to 4% at 20 to 110 eV, and by up to 16% at a few eV.", "formulas": "ZBL, Kr–C and Molière aren't calculations of this pair. They're the general screened Coulomb formulas that simulators of sputtering and implantation use, with the last two on Firsov's screening length, as in SDTrimSP's manual (Mutzke et al., report IPP 2019-02).", "numerical_checks": "A sample of 89 pairs was searched again, about twice as widely. Atoms with open d shells are the hardest to search, and there is one such atom in 39 of those pairs, and two in 14. Of the sample's 1845 distances, the second search was over 0.05 eV lower at 5 (at worst by 0.08 eV, for Mg–La at 2.2 Å, or 4% of its energy of 2.11 eV), and the first at 4 (at worst by 0.12 eV, for Br–Zr at 2 Å, or 7.1% of its energy of -1.67 eV). At 24 test geometries of 12 pairs, a much finer grid, exact integrals on the same density, and dropping fewer nearly dependent functions each moved r²SCAN's repulsion by at most 0.004 eV, and at most 0.7%.", "lab_check": "This sort of pair hasn't been checked against measurements, which we have only for pairs of noble gases. Pairs of noble gases missed our check against 26 curves of 14 pairs, which were fitted to the scattering of fast beams between 1954 and 1974, and mostly come from one review (Leonas, Sov. Phys. Usp. 15, 266 (1973)). At the middles of those curves, from 0.4 to 78 eV, r²SCAN's closest approach is off by a mean 5.4% (the mark was 5%, the signed mean is +3.7% and the worst 13%), CCSD(T)'s by 5.4% and the ZBL formula's by 9.7%. In its changes between pairs, of a mean 0.61 Å, r²SCAN is off by 21% (the mark was a third), with the right sign in 219 of the 222 over 0.1 Å.", "doubts": ["Some of these results are doubtful; see the notes after them."], "free_atoms_in_r²SCAN": {"Li": {"spin": 1, "highest_filled_level_eV": -3.26}, "Br": {"spin": 1, "highest_filled_level_eV": -7.75}}, "energies_eV": [{"distance_Å": 0.1, "r²SCAN": 7370.2, "LDA": 7367.0, "PBE0": 7369.5, "ωB97M-V": 7370.3, "Hartree–Fock": 7371.9, "MP2": 7369.6, "CCSD(T)": 7369.5, "ZBL": 7502.4, "Kr–C": 7554.3, "Molière": 7214.5}, {"distance_Å": 0.125, "r²SCAN": 5120.1, "LDA": 5116.6, "PBE0": 5119.4, "ωB97M-V": 5120.1, "Hartree–Fock": 5121.7, "MP2": 5119.5, "CCSD(T)": 5119.2, "ZBL": 5225.3, "Kr–C": 5251.6, "Molière": 5025.0}, {"distance_Å": 0.15, "r²SCAN": 3709.6, "LDA": 3706.4, "PBE0": 3708.9, "ωB97M-V": 3709.5, "Hartree–Fock": 3711.0, "MP2": 3708.9, "CCSD(T)": 3708.6, "ZBL": 3819.5, "Kr–C": 3838.5, "Molière": 3678.2}, {"distance_Å": 0.2, "r²SCAN": 2118.3, "LDA": 2115.8, "PBE0": 2117.9, "ωB97M-V": 2118.2, "Hartree–Fock": 2119.5, "MP2": 2117.2, "CCSD(T)": 2117.0, "ZBL": 2240.6, "Kr–C": 2263.2, "Molière": 2178.7}, {"distance_Å": 0.25, "r²SCAN": 1324.8, "LDA": 1322.3, "PBE0": 1324.4, "ωB97M-V": 1324.7, "Hartree–Fock": 1326.0, "MP2": 1323.7, "CCSD(T)": 1323.6, "ZBL": 1425.0, "Kr–C": 1453.7, "Molière": 1414.1}, {"distance_Å": 0.3, "r²SCAN": 893.6, "LDA": 890.8, "PBE0": 893.3, "ωB97M-V": 893.6, "Hartree–Fock": 895.3, "MP2": 892.8, "CCSD(T)": 892.8, "ZBL": 956.3, "Kr–C": 987.0, "Molière": 977.2}, {"distance_Å": 0.35, "r²SCAN": 637.9, "LDA": 634.7, "PBE0": 637.7, "ωB97M-V": 638.1, "Hartree–Fock": 640.6, "MP2": 637.5, "CCSD(T)": 637.6, "ZBL": 667.5, "Kr–C": 696.8, "Molière": 706.6}, {"distance_Å": 0.4, "r²SCAN": 470.3, "LDA": 467.0, "PBE0": 470.3, "ωB97M-V": 470.6, "Hartree–Fock": 473.9, "MP2": 470.3, "CCSD(T)": 470.6, "ZBL": 480.4, "Kr–C": 506.5, "Molière": 528.4}, {"distance_Å": 0.45, "r²SCAN": 350.6, "LDA": 347.6, "PBE0": 350.7, "ωB97M-V": 350.9, "Hartree–Fock": 354.3, "MP2": 350.6, "CCSD(T)": 350.9, "ZBL": 354.4, "Kr–C": 376.6, "Molière": 405.3}, {"distance_Å": 0.5, "r²SCAN": 262.5, "LDA": 259.9, "PBE0": 262.6, "ωB97M-V": 262.6, "Hartree–Fock": 265.6, "MP2": 262.4, "CCSD(T)": 262.6, "ZBL": 266.9, "Kr–C": 285.3, "Molière": 316.9}, {"distance_Å": 0.6, "r²SCAN": 150.8, "LDA": 148.9, "PBE0": 150.9, "ωB97M-V": 150.8, "Hartree–Fock": 153.1, "MP2": 150.5, "CCSD(T)": 150.6, "ZBL": 158.9, "Kr–C": 171.2, "Molière": 202.0}, {"distance_Å": 0.7, "r²SCAN": 91.27, "LDA": 89.61, "PBE0": 91.31, "ωB97M-V": 91.26, "Hartree–Fock": 93.17, "MP2": 90.97, "CCSD(T)": 91.05, "ZBL": 99.57, "Kr–C": 107.7, "Molière": 133.8}, {"distance_Å": 0.8, "r²SCAN": 58.58, "LDA": 57.09, "PBE0": 58.61, "ωB97M-V": 58.55, "Hartree–Fock": 60.34, "MP2": 58.37, "CCSD(T)": 58.4, "ZBL": 64.8, "Kr–C": 70.31, "Molière": 90.92}, {"distance_Å": 0.9, "r²SCAN": 39.42, "LDA": 38.09, "PBE0": 39.43, "ωB97M-V": 39.39, "Hartree–Fock": 41.12, "MP2": 39.33, "CCSD(T)": 39.34, "ZBL": 43.43, "Kr–C": 47.25, "Molière": 62.9}, {"distance_Å": 1.0, "r²SCAN": 26.91, "LDA": 25.7, "PBE0": 26.9, "ωB97M-V": 26.86, "Hartree–Fock": 28.58, "MP2": 26.91, "CCSD(T)": 26.94, "ZBL": 29.8, "Kr–C": 32.51, "Molière": 44.1}, {"distance_Å": 1.1, "r²SCAN": 17.85, "LDA": 16.72, "PBE0": 17.82, "ωB97M-V": 17.78, "Hartree–Fock": 19.48, "MP2": 17.83, "CCSD(T)": 17.91, "ZBL": 20.84, "Kr–C": 22.8, "Molière": 31.26}, {"distance_Å": 1.2, "r²SCAN": 11.1, "LDA": 10.06, "PBE0": 11.07, "ωB97M-V": 11.02, "Hartree–Fock": 12.67, "MP2": 11.05, "CCSD(T)": 11.16, "ZBL": 14.82, "Kr–C": 16.23, "Molière": 22.34}, {"distance_Å": 1.3, "r²SCAN": 6.156, "LDA": 5.228, "PBE0": 6.141, "ωB97M-V": 6.085, "Hartree–Fock": 7.646, "MP2": 6.084, "CCSD(T)": 6.208, "ZBL": 10.68, "Kr–C": 11.7, "Molière": 16.08}, {"distance_Å": 1.4, "r²SCAN": 2.609, "LDA": 1.794, "PBE0": 2.617, "ωB97M-V": 2.554, "Hartree–Fock": 4.019, "MP2": 2.532, "CCSD(T)": 2.662, "ZBL": 7.802, "Kr–C": 8.519, "Molière": 11.65}, {"distance_Å": 1.5, "r²SCAN": 0.115, "LDA": -0.597, "PBE0": 0.148, "ωB97M-V": 0.078, "Hartree–Fock": 1.454, "MP2": 0.042, "CCSD(T)": 0.172, "ZBL": 5.765, "Kr–C": 6.255, "Molière": 8.477}, {"distance_Å": 1.6, "r²SCAN": -1.604, "LDA": -2.228, "PBE0": -1.548, "ωB97M-V": -1.623, "Hartree–Fock": -0.324, "MP2": -1.667, "CCSD(T)": -1.539, "ZBL": 4.305, "Kr–C": 4.624, "Molière": 6.198}, {"distance_Å": 1.8, "r²SCAN": -3.513, "LDA": -4.008, "PBE0": -3.421, "ωB97M-V": -3.505, "Hartree–Fock": -2.317, "MP2": -3.553, "CCSD(T)": -3.432, "ZBL": 2.473, "Kr–C": 2.569, "Molière": 3.351}], "closest_approach": {"about": "The turning point of a head-on collision with that energy in the centre-of-mass frame, by interpolating each method's energies.", "values": [{"energy_eV": 1, "distance_Å": {"r²SCAN": 1.46, "LDA": 1.429, "PBE0": 1.461, "ωB97M-V": 1.458, "Hartree–Fock": 1.522, "MP2": 1.457, "CCSD(T)": 1.462, "ZBL": 2.157, "Kr–C": 2.133, "Molière": 2.205}, "formulas'_errors_in_%_of_r²SCAN's_distance": {"ZBL": 47.7, "Kr–C": 46.1, "Molière": 51.0}, "of_the_methods_but_Hartree–Fock": {"spread_in_%_of_r²SCAN's_distance": 2.3, "against_ZBL": "all stop the atoms closer together"}}, {"energy_eV": 3, "distance_Å": {"r²SCAN": 1.387, "LDA": 1.361, "PBE0": 1.387, "ωB97M-V": 1.385, "Hartree–Fock": 1.436, "MP2": 1.385, "CCSD(T)": 1.389, "ZBL": 1.729, "Kr–C": 1.747, "Molière": 1.836}, "formulas'_errors_in_%_of_r²SCAN's_distance": {"ZBL": 24.6, "Kr–C": 25.9, "Molière": 32.4}, "of_the_methods_but_Hartree–Fock": {"spread_in_%_of_r²SCAN's_distance": 2.0, "against_ZBL": "all stop the atoms closer together"}}, {"energy_eV": 10, "distance_Å": {"r²SCAN": 1.22, "LDA": 1.201, "PBE0": 1.219, "ωB97M-V": 1.218, "Hartree–Fock": 1.249, "MP2": 1.219, "CCSD(T)": 1.221, "ZBL": 1.321, "Kr–C": 1.349, "Molière": 1.448}, "formulas'_errors_in_%_of_r²SCAN's_distance": {"ZBL": 8.3, "Kr–C": 10.6, "Molière": 18.7}, "of_the_methods_but_Hartree–Fock": {"spread_in_%_of_r²SCAN's_distance": 1.6, "against_ZBL": "all stop the atoms closer together"}}, {"energy_eV": 30, "distance_Å": {"r²SCAN": 0.972, "LDA": 0.961, "PBE0": 0.972, "ωB97M-V": 0.971, "Hartree–Fock": 0.987, "MP2": 0.972, "CCSD(T)": 0.972, "ZBL": 0.998, "Kr–C": 1.022, "Molière": 1.112}, "formulas'_errors_in_%_of_r²SCAN's_distance": {"ZBL": 2.7, "Kr–C": 5.2, "Molière": 14.4}, "of_the_methods_but_Hartree–Fock": {"spread_in_%_of_r²SCAN's_distance": 1.1, "against_ZBL": "all stop the atoms closer together"}}, {"energy_eV": 100, "distance_Å": {"r²SCAN": 0.681, "LDA": 0.677, "PBE0": 0.681, "ωB97M-V": 0.681, "Hartree–Fock": 0.685, "MP2": 0.68, "CCSD(T)": 0.68, "ZBL": 0.699, "Kr–C": 0.717, "Molière": 0.775}, "formulas'_errors_in_%_of_r²SCAN's_distance": {"ZBL": 2.7, "Kr–C": 5.3, "Molière": 13.8}, "of_the_methods_but_Hartree–Fock": {"spread_in_%_of_r²SCAN's_distance": 0.5, "against_ZBL": "all stop the atoms closer together"}}, {"energy_eV": 300, "distance_Å": {"r²SCAN": 0.4769, "LDA": 0.4753, "PBE0": 0.4769, "ωB97M-V": 0.477, "Hartree–Fock": 0.4788, "MP2": 0.4768, "CCSD(T)": 0.477, "ZBL": 0.479, "Kr–C": 0.4907, "Molière": 0.512}, "formulas'_errors_in_%_of_r²SCAN's_distance": {"ZBL": 0.4, "Kr–C": 2.9, "Molière": 7.3}, "of_the_methods_but_Hartree–Fock": {"spread_in_%_of_r²SCAN's_distance": 0.4, "against_ZBL": "all stop the atoms closer together"}}, {"energy_eV": 1000, "distance_Å": {"r²SCAN": 0.2849, "LDA": 0.2845, "PBE0": 0.2848, "ωB97M-V": 0.2849, "Hartree–Fock": 0.2851, "MP2": 0.2847, "CCSD(T)": 0.2847, "ZBL": 0.2941, "Kr–C": 0.2982, "Molière": 0.2967}, "formulas'_errors_in_%_of_r²SCAN's_distance": {"ZBL": 3.2, "Kr–C": 4.7, "Molière": 4.1}, "of_the_methods_but_Hartree–Fock": {"spread_in_%_of_r²SCAN's_distance": 0.1, "against_ZBL": "all stop the atoms closer together"}}, {"energy_eV": 3000, "distance_Å": {"r²SCAN": 0.1678, "LDA": 0.1677, "PBE0": 0.1678, "ωB97M-V": 0.1678, "Hartree–Fock": 0.1679, "MP2": 0.1678, "CCSD(T)": 0.1678, "ZBL": 0.1715, "Kr–C": 0.1721, "Molière": 0.1682}, "formulas'_errors_in_%_of_r²SCAN's_distance": {"ZBL": 2.2, "Kr–C": 2.5, "Molière": 0.2}, "of_the_methods_but_Hartree–Fock": {"spread_in_%_of_r²SCAN's_distance": 0.0, "against_ZBL": "all stop the atoms closer together"}}]}, "momentum_transfer_cross_section": {"about": "The classical scattering integral of 1 − cos θ over the impact area, at that energy in the centre-of-mass frame, by our own quadrature. A calculated curve counts only where it's positive, so the pair's attraction is left out. The nuclear stopping is the energy that the moving atom loses to one at rest, integrated over the impact area, and so is that area times half its loss in a head-on collision. It's for the elements' mean masses, and leaves out electronic stopping.", "values": [{"energy_eV": 100, "area_Å²": {"r²SCAN": 1.88, "LDA": 1.85, "PBE0": 1.88, "ωB97M-V": 1.88, "Hartree–Fock": 1.91, "MP2": 1.87, "CCSD(T)": 1.87, "ZBL": 1.95, "Kr–C": 2.05, "Molière": 2.42}, "formulas'_errors_in_%_of_r²SCAN's_area": {"ZBL": 3.7, "Kr–C": 9.0, "Molière": 29.1}, "nuclear_stopping": {"Li on Br": {"energy_in_the_laboratory_eV": 109, "eV_Å²": {"r²SCAN": 30.0, "ZBL": 31.1}}, "Br on Li": {"energy_in_the_laboratory_eV": 1251, "eV_Å²": {"r²SCAN": 345.0, "ZBL": 358.0}}}}, {"energy_eV": 300, "area_Å²": {"r²SCAN": 0.939, "LDA": 0.932, "PBE0": 0.939, "ωB97M-V": 0.939, "Hartree–Fock": 0.946, "MP2": 0.938, "CCSD(T)": 0.938, "ZBL": 0.958, "Kr–C": 1.01, "Molière": 1.14}, "formulas'_errors_in_%_of_r²SCAN's_area": {"ZBL": 2.1, "Kr–C": 7.4, "Molière": 21.6}, "nuclear_stopping": {"Li on Br": {"energy_in_the_laboratory_eV": 326, "eV_Å²": {"r²SCAN": 45.0, "ZBL": 45.9}}, "Br on Li": {"energy_in_the_laboratory_eV": 3754, "eV_Å²": {"r²SCAN": 518.0, "ZBL": 529.0}}}}, {"energy_eV": 1000, "area_Å²": {"r²SCAN": 0.376, "LDA": 0.375, "PBE0": 0.376, "ωB97M-V": 0.376, "Hartree–Fock": 0.378, "MP2": 0.376, "CCSD(T)": 0.376, "ZBL": 0.388, "Kr–C": 0.404, "Molière": 0.418}, "formulas'_errors_in_%_of_r²SCAN's_area": {"ZBL": 3.1, "Kr–C": 7.3, "Molière": 11.0}, "nuclear_stopping": {"Li on Br": {"energy_in_the_laboratory_eV": 1087, "eV_Å²": {"r²SCAN": 60.1, "ZBL": 62.0}}, "Br on Li": {"energy_in_the_laboratory_eV": 12514, "eV_Å²": {"r²SCAN": 692.0, "ZBL": 714.0}}}}, {"energy_eV": 3000, "area_Å²": {"r²SCAN": 0.138, "LDA": 0.138, "PBE0": 0.138, "ωB97M-V": 0.138, "Hartree–Fock": 0.138, "MP2": 0.138, "CCSD(T)": 0.138, "ZBL": 0.146, "Kr–C": 0.149, "Molière": 0.145}, "formulas'_errors_in_%_of_r²SCAN's_area": {"ZBL": 5.6, "Kr–C": 7.5, "Molière": 4.9}, "nuclear_stopping": {"Li on Br": {"energy_in_the_laboratory_eV": 3261, "eV_Å²": {"r²SCAN": 66.3, "ZBL": 70.0}}, "Br on Li": {"energy_in_the_laboratory_eV": 37541, "eV_Å²": {"r²SCAN": 764.0, "ZBL": 806.0}}}}]}, "electronic_states": {"about": "In r²SCAN. The screening is the energy as a share of the bare nuclei's repulsion. The spin is the excess of electrons with one spin over those with the other, or 2S. Where S² is well over S(S + 1), the determinant mixes several spin states, and its spin needn't be the true ground state's. Other methods' spins are given where their lowest configuration's differs. A dipole is positive if the second atom's end is. The next configuration's energy is over the lowest's, and is given only where one that was run lies within 1 eV. It has to differ in its numbers of σ, π, δ or φ electrons, or of doubly filled orbitals.", "values": [{"distance_Å": 0.1, "screening": 0.487, "electrons": "18 σ, 16 π, 4 δ", "spin": 2, "S²": 2.0, "highest_filled_level_eV": -2.53, "dipole_D": 0.21, "spin_in_other_methods": {"LDA": 0, "ωB97M-V": 0}, "next_configuration_eV": 0.16, "starts_tried": 12}, {"distance_Å": 0.125, "screening": 0.423, "electrons": "18 σ, 16 π, 4 δ", "spin": 0, "S²": 0.51, "highest_filled_level_eV": -2.77, "dipole_D": 2.32, "spin_in_other_methods": {"Hartree–Fock": 2}, "next_configuration_eV": 0.04, "starts_tried": 12}, {"distance_Å": 0.15, "screening": 0.368, "electrons": "18 σ, 16 π, 4 δ", "spin": 0, "S²": 0.24, "highest_filled_level_eV": -2.77, "dipole_D": 2.83, "next_configuration_eV": 0.28, "starts_tried": 12}, {"distance_Å": 0.2, "screening": 0.28, "electrons": "18 σ, 16 π, 4 δ", "spin": 0, "S²": 0.0, "highest_filled_level_eV": -2.91, "dipole_D": 3.72, "next_configuration_eV": 0.51, "starts_tried": 12}, {"distance_Å": 0.25, "screening": 0.219, "electrons": "18 σ, 16 π, 4 δ", "spin": 0, "S²": 0.0, "highest_filled_level_eV": -2.99, "dipole_D": 4.2, "next_configuration_eV": 0.54, "starts_tried": 12}, {"distance_Å": 0.3, "screening": 0.177, "electrons": "18 σ, 16 π, 4 δ", "spin": 0, "S²": 0.0, "highest_filled_level_eV": -3.05, "dipole_D": 4.5, "next_configuration_eV": 0.59, "starts_tried": 12}, {"distance_Å": 0.35, "screening": 0.148, "electrons": "18 σ, 16 π, 4 δ", "spin": 0, "S²": 0.0, "highest_filled_level_eV": -3.09, "dipole_D": 4.85, "next_configuration_eV": 0.79, "starts_tried": 12}, {"distance_Å": 0.4, "screening": 0.124, "electrons": "18 σ, 16 π, 4 δ", "spin": 0, "S²": 0.0, "highest_filled_level_eV": -3.18, "dipole_D": 4.85, "starts_tried": 8}, {"distance_Å": 0.45, "screening": 0.104, "electrons": "18 σ, 16 π, 4 δ", "spin": 0, "S²": 0.0, "highest_filled_level_eV": -3.51, "dipole_D": 4.08, "starts_tried": 6}, {"distance_Å": 0.5, "screening": 0.0868, "electrons": "18 σ, 16 π, 4 δ", "spin": 0, "S²": 0.0, "highest_filled_level_eV": -3.95, "dipole_D": 3.25, "starts_tried": 6}, {"distance_Å": 0.6, "screening": 0.0598, "electrons": "18 σ, 16 π, 4 δ", "spin": 0, "S²": 0.0, "highest_filled_level_eV": -4.43, "dipole_D": 2.37, "starts_tried": 5}, {"distance_Å": 0.7, "screening": 0.0423, "electrons": "18 σ, 16 π, 4 δ", "spin": 0, "S²": 0.0, "highest_filled_level_eV": -4.5, "dipole_D": 1.79, "starts_tried": 6}, {"distance_Å": 0.8, "screening": 0.031, "electrons": "18 σ, 16 π, 4 δ", "spin": 0, "S²": 0.0, "highest_filled_level_eV": -4.44, "dipole_D": 0.89, "starts_tried": 6}, {"distance_Å": 0.9, "screening": 0.0235, "electrons": "18 σ, 16 π, 4 δ", "spin": 0, "S²": 0.0, "highest_filled_level_eV": -4.32, "dipole_D": -0.62, "starts_tried": 6}, {"distance_Å": 1.0, "screening": 0.0178, "electrons": "18 σ, 16 π, 4 δ", "spin": 0, "S²": 0.0, "highest_filled_level_eV": -4.19, "dipole_D": -2.58, "starts_tried": 6}, {"distance_Å": 1.1, "screening": 0.013, "electrons": "18 σ, 16 π, 4 δ", "spin": 0, "S²": 0.0, "highest_filled_level_eV": -4.4, "dipole_D": -3.81, "starts_tried": 6}, {"distance_Å": 1.2, "screening": 0.00881, "electrons": "18 σ, 16 π, 4 δ", "spin": 0, "S²": 0.0, "highest_filled_level_eV": -4.98, "dipole_D": -4.17, "starts_tried": 5}, {"distance_Å": 1.3, "screening": 0.00529, "electrons": "18 σ, 16 π, 4 δ", "spin": 0, "S²": 0.0, "highest_filled_level_eV": -5.58, "dipole_D": -4.35, "starts_tried": 5}, {"distance_Å": 1.4, "screening": 0.00242, "electrons": "18 σ, 16 π, 4 δ", "spin": 0, "S²": 0.0, "highest_filled_level_eV": -6.06, "dipole_D": -4.54, "starts_tried": 5}, {"distance_Å": 1.5, "screening": 0.000114, "electrons": "18 σ, 16 π, 4 δ", "spin": 0, "S²": 0.0, "highest_filled_level_eV": -6.38, "dipole_D": -4.78, "starts_tried": 5}, {"distance_Å": 1.6, "screening": -0.0017, "electrons": "18 σ, 16 π, 4 δ", "spin": 0, "S²": 0.0, "highest_filled_level_eV": -6.59, "dipole_D": -5.07, "starts_tried": 5}, {"distance_Å": 1.8, "screening": -0.00418, "electrons": "18 σ, 16 π, 4 δ", "spin": 0, "S²": 0.0, "highest_filled_level_eV": -6.41, "dipole_D": -5.72, "starts_tried": 5}]}, "convergence_with_the_basis": [{"distance_Å": 0.15, "r²SCAN_eV": {"double_zeta": 3721.2, "triple_zeta": 3709.6, "quadruple_zeta": 3708.2}, "triple_over_quadruple_in_%": 0.0}, {"distance_Å": 0.5, "r²SCAN_eV": {"double_zeta": 263.3, "triple_zeta": 262.5, "quadruple_zeta": 262.4}, "triple_over_quadruple_in_%": 0.0}, {"distance_Å": 1.0, "r²SCAN_eV": {"double_zeta": 27.05, "triple_zeta": 26.91, "quadruple_zeta": 26.89}, "triple_over_quadruple_in_%": 0.1}, {"distance_Å": 1.4, "r²SCAN_eV": {"double_zeta": 2.642, "triple_zeta": 2.609, "quadruple_zeta": 2.606}, "triple_over_quadruple_in_%": 0.1}], "against_VASP": {"about": "How close VASP's PAW files can come. These are other runs than those above: r²SCAN without spin and with Fermi smearing of 0.3 eV, for the pair and its atoms, so that both codes treat spin and occupations alike. The values are free energies. VASP had its PBE-made files, a cubic box of 11 Å and the stated cutoff. Its error is against PySCF with all electrons, and includes those of its frozen cores, its overlapping spheres, its cutoff and its box, and that of PySCF's basis. The box's reached 3.5% in tests with Cs, at 3 eV. VASP's error is given as a percentage only where the all-electron repulsion is over 3 eV. A null is a run that didn't converge or finish, as VASP's may not where its spheres overlap far.", "values": [{"distance_Å": 0.6, "all_electrons_eV": 151.1, "VASP_eV": {"Li and Br at 400 eV": 78.86, "Li_sv and Br at 500 eV": null, "Li_AE_GW and Br_GW at 900 eV": 118.6}, "error_in_%": {"Li and Br at 400 eV": -47.8, "Li_AE_GW and Br_GW at 900 eV": -21.5}}, {"distance_Å": 0.7, "all_electrons_eV": 91.59, "VASP_eV": {"Li and Br at 400 eV": 60.68, "Li_sv and Br at 500 eV": null, "Li_AE_GW and Br_GW at 900 eV": 75.6}, "error_in_%": {"Li and Br at 400 eV": -33.7, "Li_AE_GW and Br_GW at 900 eV": -17.5}}, {"distance_Å": 0.8, "all_electrons_eV": 58.9, "VASP_eV": {"Li and Br at 400 eV": 47.88, "Li_sv and Br at 500 eV": -23.77, "Li_AE_GW and Br_GW at 900 eV": 50.07}, "error_in_%": {"Li and Br at 400 eV": -18.7, "Li_sv and Br at 500 eV": -140.3, "Li_AE_GW and Br_GW at 900 eV": -15.0}}, {"distance_Å": 0.9, "all_electrons_eV": 39.74, "VASP_eV": {"Li and Br at 400 eV": 37.41, "Li_sv and Br at 500 eV": -22.23, "Li_AE_GW and Br_GW at 900 eV": 34.76}, "error_in_%": {"Li and Br at 400 eV": -5.9, "Li_sv and Br at 500 eV": -155.9, "Li_AE_GW and Br_GW at 900 eV": -12.5}}, {"distance_Å": 1.0, "all_electrons_eV": 27.23, "VASP_eV": {"Li and Br at 400 eV": 27.64, "Li_sv and Br at 500 eV": -9.904, "Li_AE_GW and Br_GW at 900 eV": 24.74}, "error_in_%": {"Li and Br at 400 eV": 1.5, "Li_sv and Br at 500 eV": -136.4, "Li_AE_GW and Br_GW at 900 eV": -9.1}}, {"distance_Å": 1.1, "all_electrons_eV": 18.17, "VASP_eV": {"Li and Br at 400 eV": 18.94, "Li_sv and Br at 500 eV": 0.469, "Li_AE_GW and Br_GW at 900 eV": 17.17}, "error_in_%": {"Li and Br at 400 eV": 4.2, "Li_sv and Br at 500 eV": -97.4, "Li_AE_GW and Br_GW at 900 eV": -5.5}}, {"distance_Å": 1.2, "all_electrons_eV": 11.43, "VASP_eV": {"Li and Br at 400 eV": 12.0, "Li_sv and Br at 500 eV": 5.032, "Li_AE_GW and Br_GW at 900 eV": 11.16}, "error_in_%": {"Li and Br at 400 eV": 5.1, "Li_sv and Br at 500 eV": -56.0, "Li_AE_GW and Br_GW at 900 eV": -2.4}}, {"distance_Å": 1.3, "all_electrons_eV": 6.484, "VASP_eV": {"Li and Br at 400 eV": 6.848, "Li_sv and Br at 500 eV": 5.006, "Li_AE_GW and Br_GW at 900 eV": 6.472}, "error_in_%": {"Li and Br at 400 eV": 5.6, "Li_sv and Br at 500 eV": -22.8, "Li_AE_GW and Br_GW at 900 eV": -0.2}}, {"distance_Å": 1.4, "all_electrons_eV": 2.938, "VASP_eV": {"Li and Br at 400 eV": 3.158, "Li_sv and Br at 500 eV": 2.739, "Li_AE_GW and Br_GW at 900 eV": 2.971}}, {"distance_Å": 1.5, "all_electrons_eV": 0.444, "VASP_eV": {"Li and Br at 400 eV": 0.582, "Li_sv and Br at 500 eV": 0.553, "Li_AE_GW and Br_GW at 900 eV": 0.466}}, {"distance_Å": 1.6, "all_electrons_eV": -1.274, "VASP_eV": {"Li and Br at 400 eV": -1.183, "Li_sv and Br at 500 eV": -1.144, "Li_AE_GW and Br_GW at 900 eV": -1.263}}]}, "notes_on_the_results": {"doubts": ["At 0.125, 0.15 Å a coupled-cluster amplitude is over 0.25, so one determinant describes the pair poorly, and MP2 and CCSD(T) are less sure there."]}, "run_times": ["a free atom's levels in PySCF, in r²SCAN and then Hartree–Fock, to choose its frozen core, 2 runs (1 atoms): 3 to 5 s each on 16 vCPUs (AMD EPYC).", "all-electron runs of a free atom in PySCF: a search of its configurations in r²SCAN, and then LDA, PBE0, ωB97M-V, Hartree–Fock, MP2 and CCSD(T), 2 runs (1 atoms): 7 to 35 s each on 16 vCPUs (AMD EPYC).", "all-electron runs of the pair at each distance in PySCF: a search of its configurations in r²SCAN, and then LDA, PBE0, ωB97M-V, Hartree–Fock, MP2 and CCSD(T) (2 atoms): 1,371 s on 16 vCPUs (AMD EPYC).", "a search of the pair's configurations, in all-electron Hartree–Fock in PySCF (2 atoms): 56 s on 16 vCPUs (AMD EPYC).", "all-electron r²SCAN single points without spin in PySCF, of the pair and its atoms (2 atoms): 27 s on 16 vCPUs (AMD EPYC)."]}